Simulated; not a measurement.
{"formula": "TiTaFe2Ir2Al2", "space_group": "P-4m2", "property": "Bader charges", "method": {"name": "r²SCAN, with Bader's analysis of the density", "program": "our DFT code", "known_error": "In our tests on over 100 crystals, our DFT code's and VASP's mean charges of an element differed by 0.01 e in the median, and by about 0.3 e at most, in perchlorates, where our DFT code's match a calculation with all the electrons."}, "notes": ["A Bader charge is not an oxidation state: in a salt it's usually smaller, and in an alloy it also counts how the atoms share the space.", "Our own script averages the atoms' charges, and gives any maximum of the density on a bond between two like atoms of a non-metal or metalloid to those atoms.", "Electrons between the atoms, as in an electride, count as an atom's unless the density has a maximum there.", "The values leave out spin–orbit coupling.", "The remaining notes are on the crystal's structure and ground state.", "r²SCAN puts the magnetic metals Cr, Fe and Co too low in energy beside many of their compounds, so one that has been made can seem unstable, most of all where that element is among its competing phases.", "r²SCAN can give a metal moments that are too large, or that the real one lacks, and can choose the wrong order."], "values": {"mean_charges_e": {"Ti": 1.48, "Ta": 1.37, "Fe": -0.55, "Ir": -2.83, "Al": 1.96}, "mean_basin_volumes_Å3": {"Ti": 8.9, "Ta": 12.5, "Fe": 13.9, "Ir": 24.9, "Al": 5.6}}, "structure": {"cell": {"a": 4.306, "c": 5.944}, "sites": [["Ti", "1a", 0, 0, 0], ["Ta", "1c", 0.5, 0.5, 0.5], ["Fe", "2g", 0, 0.5, 0.2483], ["Ir", "2g", 0, 0.5, 0.7518], ["Al", "1b", 0.5, 0.5, 0], ["Al", "1d", 0, 0, 0.5]], "relaxed_in": "r²SCAN", "starting_structure": "a calculated one from the Open Quantum Materials Database"}, "ground_state": {"method": "r²SCAN", "program": "our DFT code", "energy_above_hull_meV_per_atom": 5, "magnetic_order": "antiferromagnetic"}, "run_times": {"this_property": ["Our DFT code, r²SCAN single point with Bader charges (16 atoms, 432 k-points, spin-polarised): 82 s on 16 vCPUs (AMD EPYC)."]}}